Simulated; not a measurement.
{"formula": "TiNBr", "space_group": "Pmmn", "property": "point defect", "of": {"defect": "interstitial H"}, "method": {"name": "HSE06 supercell at one k-point, with the atoms held where r²SCAN+rVV10 left them after a search in PBEsol, and corrected for its size", "program": "VASP 6.6.1, with our DFT code for the band gap and the permittivities, and pydefect 0.10.1 for the correction", "known_error": "Hydrogen's levels were 0.09 eV from measured ones on average in eight semiconductors."}, "notes": ["Charges from +1 to −1 were calculated, in a supercell of 48 atoms whose images lie 10.3 Å apart. There, at one mean-value k-point, away from Γ, VASP relaxed ten defect structures with PBEsol, and then, with r²SCAN+rVV10, the best at each charge that the defect held. A relaxation stops, often at its first step in the second functional, once it is predicted to gain under 4 meV more in the first or 8 meV in the second, and that gain is counted. One that runs out of steps may have up to 50 meV left. The size correction (after Kumagai and Oba) uses a static permittivity of 5 to 78 by axis.", "Only its likeliest places were calculated, so a lower one may have been missed. Only the nearest neighbours are listed, so longer bonds may be left out.", "A shallow level's depth isn't the hybrid's own, since the model takes its mass and permittivity from the study in r²SCAN."], "caution": "Some of these results are doubtful; see the notes after them.", "values": {"host_band_gap_eV": 1.6, "stable_charges": [1, 0], "transition_levels": [{"charges": "+1/0", "above_valence_band_eV": 1.59, "below_conduction_band_eV": 0.01, "kind": "shallow donor"}]}, "structure": {"origin_choice": 2, "cell": {"a": 3.354, "b": 3.913, "c": 8.333}, "sites": [["Ti", "2a", 0.25, 0.25, 0.0903], ["N", "2b", 0.25, 0.75, 0.041], ["Br", "2b", 0.25, 0.75, 0.6718]], "relaxed_in": "r²SCAN+rVV10", "starting_structure": "a measured one from the Crystallography Open Database"}, "ground_state": {"method": "r²SCAN+rVV10", "program": "our DFT code", "energy_above_hull_meV_per_atom": 0, "magnetic_order": "none"}, "notes_on_the_results": {"notes": ["VASP then ran HSE06 on two of the defect's structures and on the perfect cell, with the atoms held. Those are the states that were stable in r²SCAN or might become so, and the hybrid hasn't tested any other charge. The valence-band top is the perfect cell's highest level, moved by r²SCAN's step from its k-point to the true top, and the gap of 1.6 eV is HSE06's by our DFT code.", "As the Fermi level rises through the gap, the defect's charge goes from +1 to 0. (+1/0) is shallow: no deeper state of its electron was found, and a hydrogen-like model with a calculated band mass of 0.4 free-electron masses binds it by roughly 0.01 eV. No negative state was found to be stable in the gap.", "Counting from the valence-band top, the study from r²SCAN+rVV10's energies, in the same gap, has (+1/0) shallow, about 0.01 eV from the conduction-band bottom by a hydrogen-like model.", "At a charge of +1, it has 1 N at 1.04 Å.", "In HSE06 some of the charge is in a band at a charge of 0, so that state is left out.", "These further numbers aren't settled. A state at a charge of 0 isn't counted, since some of the charge is in a band. If it is counted, then by HSE06's own states, at +1 and 0, (+1/0) lies 0.10 eV inside the conduction band. The energy of so spread an electron depends on the cell. At its one k-point, the perfect crystal's lowest empty level lies 0.44 eV above the conduction-band bottom, and the electron gains up to 0.15 eV by exchange with itself.", "The remaining notes are on the crystal's structure and ground state.", "At its size, the gap in r²SCAN+rVV10 is typically 20 to 40% too narrow, by our tests, and can be under half the real one."]}, "run_times": {"this_property": ["Our DFT code, r²SCAN single point, 2 runs (6 atoms): 5 s (336 k-points) and 7 s (80 k-points) on 4 vCPUs.", "Our DFT code, r²SCAN single point with band energies, 2 runs (6 atoms, 210 k-points): 4 s (bands at 12 k-points) and 13 s (bands at 219 k-points) on 4 vCPUs.", "Our DFT code, HSE06 single point (6 atoms, 128 k-points): 12 s on 16 vCPUs (Intel Xeon).", "Our DFT code, r²SCAN single point with band energies (6 atoms, 216 k-points, bands at 4 k-points): 7 s on 4 vCPUs (Intel Xeon).", "Our DFT code, r²SCAN DFPT Γ-point phonons, permittivity and Born charges with their ground state (6 atoms, 210 k-points, 1,666-point k-mesh for the density and further k-points of its own for the field's response): 2.3 min on 16 vCPUs (Intel Xeon).", "pydefect, finite-size charge corrections, 11 runs: 2 to 3 s each on 4 vCPUs, summing to 27 s.", "Its runs, timed or not, include those on the perfect crystal, and the semilocal search for the defect's structures."]}}